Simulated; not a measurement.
{"formula": "LaSb3Te6", "space_group": "P2_1/m", "property": "point defect", "of": {"defect": "Sb vacancy", "site": ["Sb", "2e", 0.6073, 0.25, 0.1432]}, "method": {"name": "r²SCAN+rVV10 supercell at one k-point, searched from several starting structures in PBEsol, corrected for its size, and set against HSE06's band edges", "program": "VASP 6.6.1, with our DFT code for the band edges and the permittivity, and pydefect 0.10.1 for the correction"}, "notes": ["Charges from +1 to −3 were calculated, in a supercell of 60 atoms whose images lie 12.9 Å apart. There, at one mean-value k-point, away from Γ, VASP relaxed 33 defect structures with PBEsol, and then, with r²SCAN+rVV10, the best at each charge that the defect held. A relaxation stops, often at its first step in the second functional, once it is predicted to gain under 4 meV more in the first or 8 meV in the second, and that gain is counted. One that runs out of steps may have up to 50 meV left. The size correction (after Kumagai and Oba) uses a static permittivity of 23 to 55 by axis. Of three sites it is on the one that is lowest at a charge of −3, by 0.11 and 0.37 eV in PBEsol. Its other charges were started only there, and on another site its levels may differ.", "At a charge of −1 or above, the vacancy's holes can bond the anions around it in many ways. So further starting structures brought those anions together, or moved one towards the empty site. The most promising new structures, if any, were also relaxed in r²SCAN+rVV10, and count where it finds them clearly lower. A still lower one isn't ruled out.", "The remaining notes are on the crystal's structure and ground state.", "Without spin–orbit coupling, a narrow gap in r²SCAN+rVV10 of a compound of Sb, Te, Hg or Tl can be too wide as well as too narrow.", "With spin–orbit coupling a gap in r²SCAN+rVV10 is usually too narrow, so it needn't be nearer the real one than the gap without."], "caution": "Some of these results are doubtful; see the notes after them.", "values": {"host_band_gap_eV": 0.83, "stable_charges": [1, -1, -3], "further_charges_may_be_stable": true, "transition_levels": [{"charges": "+1/-1", "above_valence_band_eV": 0.04, "below_conduction_band_eV": 0.79}, {"charges": "-1/-3", "above_valence_band_eV": 0.29, "below_conduction_band_eV": 0.54}], "formation_energy_with_fermi_level_at_valence_band_top_eV": {"+1": 1.17, "-1": 1.25, "-3": 1.83}, "formation_energy_with_fermi_level_in_mid_gap_eV": 0.58, "growth_for_these_energies": {"favours_the_defect": "most", "chemical_potentials_from_elements_at_0_K_eV": {"Sb": -0.02}, "in_equilibrium_with": ["the phases into which the crystal would decompose, in its place", "solid Sb₈Te₉", "solid Sb₂Te₃ from the Materials Project"]}}, "structure": {"cell": {"a": 13.04, "b": 4.298, "c": 13.028, "beta": 109.71}, "sites": [["La", "2e", 0.1941, 0.25, 0.0425], ["Sb", "2e", 0.3466, 0.25, 0.4537], ["Sb", "2e", 0.6073, 0.25, 0.1432], ["Sb", "2e", 0.9508, 0.25, 0.6917], ["Te", "2e", 0.1286, 0.25, 0.476], ["Te", "2e", 0.2346, 0.25, 0.798], ["Te", "2e", 0.5659, 0.25, 0.3867], ["Te", "2e", 0.6013, 0.25, 0.9208], ["Te", "2e", 0.756, 0.25, 0.7456], ["Te", "2e", 0.9743, 0.25, 0.1141]], "relaxed_in": "r²SCAN+rVV10", "starting_structure": "a guess, made by putting other elements into a known structure and scaling its cell"}, "ground_state": {"method": "r²SCAN+rVV10", "program": "our DFT code", "energy_above_hull_meV_per_atom": 33, "magnetic_order": "none"}, "notes_on_the_results": {"notes": ["Aligned by the mean electrostatic potential, HSE06's valence-band top lies 0.13 eV below r²SCAN+rVV10's, and its conduction-band bottom 0.11 eV above r²SCAN+rVV10's, whose gap is 0.59 eV with the supercell's settings. These values leave out spin–orbit coupling, which narrows the ground state's gap by 0.18 eV. Unless it is said below, a deep level stays put while those edges move, so its depth changes by that edge's shift.", "The level (+1/−1) takes more than one electron at once, but there the charge 0 lies 0.04 eV higher by a hydrogen-like estimate, so near that a negative U isn't shown. The level (−1/−3) takes more than one electron at once (negative U), and there the charge −2 lies 0.24 eV higher by a hydrogen-like estimate.", "At a charge of −3, its 6 nearest Te (at first 2.87 to 3.39 Å away) move by up to 0.1 Å outwards and 0.1 Å inwards. At a charge of −1, its 6 nearest Te (at first 2.87 to 3.39 Å away) move by up to 0.1 Å outwards and 0.6 Å inwards, and two Te have formed a bond of 2.80 Å. At a charge of +1, one Te atom nearby moves 2.5 Å, into the empty site, and then has 2 Te at 2.79 to 2.82 Å.", "These energies put the crystal 33 meV per atom above its competing phases of other formulas, so it is taken as level with them, which narrows the chemical potentials' range or fixes them.", "With the Fermi level less than 0.22 eV below the conduction-band bottom its energy is below zero, so it would form until it had pushed the Fermi level back.", "The level (+1/−1) lies so near the valence-band top that the charge +1 may not be stable. Only the nearest neighbours are listed, so longer bonds may be left out.", "The remaining notes are on the crystal's structure and ground state.", "The ground state's band edges weren't searched for again with spin–orbit coupling, so its gap with that may be too wide."], "on_the_method": {"known_error": "This sort of defect wasn't checked systematically, but donors' levels deeper than 0.1 eV were 0.4 eV from measured ones on average, and anion vacancies' 0.6 eV; formation energies were 0.5 eV off for Schottky and Frenkel pairs, nearly all in halides, and a like calculation of neutral oxygen vacancies was 0.8 eV off."}}, "run_times": {"this_property": ["Our DFT code, r²SCAN single point (20 atoms, 18 k-points): 24 s on 4 vCPUs (AMD EPYC).", "Our DFT code, r²SCAN single point (20 atoms, 56 k-points): 14 s on 16 vCPUs (AMD EPYC).", "Our DFT code, r²SCAN single point with band energies, 5 runs (20 atoms): from 13 s (36 k-points, bands at 4 k-points) to 44 s (40 k-points, bands at 86 k-points) on 16 vCPUs, summing to 2.1 min.", "Our DFT code, HSE06 single point with band energies (20 atoms, 18 k-points, bands at 3 k-points): 3.8 min on 32 vCPUs (Intel Xeon).", "Our DFT code, r²SCAN DFPT Γ-point phonons, permittivity and Born charges with their ground state (20 atoms, 56 k-points, 312-point k-mesh for the density and further k-points of its own for the field's response): 5.5 min on 32 vCPUs (AMD EPYC).", "pydefect, finite-size charge corrections, 36 runs: 2 to 4 s each on 4 vCPUs (AMD EPYC), summing to 1.8 min.", "Its runs, timed or not, include those on the perfect crystal, and any on an element, but not those behind its hull of competing phases."]}}